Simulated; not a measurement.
{"formula": "TiRhSi", "space_group": "P2_1/m", "property": "Bader charges", "method": {"name": "r²SCAN, with Bader's analysis of the density", "program": "our DFT code", "known_error": "In our tests on over 100 crystals, our DFT code's and VASP's mean charges of an element differed by 0.01 e in the median, and by about 0.3 e at most, in perchlorates, where our DFT code's match a calculation with all the electrons."}, "notes": ["Sites are numbered by element in the order of the structure's list, and are given only where an element's atoms differ by 0.05 e or more.", "A Bader charge is not an oxidation state: in a salt it's usually smaller, and in an alloy it also counts how the atoms share the space.", "Our own script averages the atoms' charges, and gives any maximum of the density on a bond between two like atoms of a non-metal or metalloid to those atoms.", "Electrons between the atoms, as in an electride, count as an atom's unless the density has a maximum there."], "caution": "The crystal's structure or ground state is in some doubt; see the notes after the results.", "values": {"mean_charges_e": {"Ti": 1.46, "Rh": -1.22, "Si": -0.24}, "charges_of_unlike_sites_e": {"Ti1": 1.5, "Ti2": 1.43, "Ti3": 1.44, "Rh1": -1.11, "Rh2": -1.29, "Rh3": -1.26, "Si1": -0.06, "Si2": -0.43, "Si3": -0.23}, "mean_basin_volumes_Å3": {"Ti": 10.1, "Rh": 18.4, "Si": 14.5}}, "structure": {"cell": {"a": 6.413, "b": 3.649, "c": 11.002, "beta": 90.78}, "sites": [["Ti", "2e", 0.0137, 0.25, 0.2079], ["Ti", "2e", 0.5306, 0.25, 0.1153], ["Ti", "2e", 0.6534, 0.25, 0.4218], ["Rh", "2e", 0.0191, 0.25, 0.5957], ["Rh", "2e", 0.1492, 0.25, 0.9559], ["Rh", "2e", 0.6418, 0.25, 0.7056], ["Si", "2e", 0.236, 0.25, 0.4157], ["Si", "2e", 0.2783, 0.25, 0.7513], ["Si", "2e", 0.7638, 0.25, 0.9149]], "relaxed_in": "r²SCAN", "starting_structure": "a calculated one from the Alexandria database"}, "ground_state": {"method": "r²SCAN", "program": "our DFT code", "energy_above_hull_meV_per_atom": 15, "magnetic_order": "none"}, "notes_on_the_results": {"notes": ["The remaining notes are on the crystal's structure and ground state.", "The crystal lies 15 meV per atom above another structure of this formula, one from the Materials Project in space group Pnma."]}, "run_times": {"this_property": ["Our DFT code, r²SCAN single point with Bader charges (18 atoms, 336 k-points): 44 s on 16 vCPUs (Intel Xeon)."]}}